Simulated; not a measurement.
{"formula": "C13H8Cl4N2", "space_group": "P-1", "property": "refractive index and optical absorption", "method": {"name": "r²SCAN+rVV10 by independent particles, moved to HSE06's gap, without excitons, local fields, phonons or spin–orbit coupling", "program": "dft", "known_error": "In our tests on three crystals of molecules or rare-gas atoms the refractive index was 6 to 9% too high, partly because their relaxed cells are denser than the measured ones."}, "notes": ["Local fields, which are strong in a molecule or a molecular ion, would lower the index most along its bonds, and can halve the birefringence.", "The onsets rest on HSE06's gap, which is too narrow in such crystals, and leave out excitons, which lower a real edge and so take back much of that error, or reverse it. In our two tests, that gap lay 0.3 and 0.4 eV above the measured edge of absorption.", "Coordinates of k are in the reciprocal axes of the conventional cell.", "The remaining notes are on the crystal's structure and ground state.", "In a crystal of molecules, the gap in r²SCAN+rVV10 was typically 35 to 45% narrower than by G₀W₀ in our tests."], "values": {"refractive_index_at_long_wavelengths": 1.84, "electronic_permittivity": 3.4, "refractive_index_at_589_nm": 1.91, "refractive_index_at_589_nm_by_polarisation": {"at 27° from b": 1.68, "at 46° from a": 1.87, "at 46° from c": 2.15}, "birefringence_at_long_wavelengths": 0.394, "birefringence_at_589_nm": 0.472, "abbe_number": 16, "onset_of_direct_absorption_at_1_per_μm_eV": 3.93, "onset_above_band_gap_eV": 0.1, "onset_of_direct_absorption_at_10_per_μm_eV": 4.04, "direct_absorption_at_589_nm_per_μm": 0, "efficiency_of_an_ideal_solar_cell_0.5_μm_thick_by_direct_absorption_percent": 0.1}, "structure": {"cell": {"a": 7.87, "b": 9.132, "c": 10.421, "alpha": 77.06, "beta": 72.23, "gamma": 74.44}, "sites": [["C", "2i", 0.0309, 0.19, 0.1138], ["C", "2i", 0.0416, 0.2226, 0.9756], ["C", "2i", 0.1415, 0.0558, 0.1639], ["C", "2i", 0.1604, 0.1278, 0.8838], ["C", "2i", 0.2491, 0.9149, 0.3593], ["C", "2i", 0.2626, 0.9579, 0.0743], ["C", "2i", 0.2701, -0.0033, 0.9367], ["C", "2i", 0.3256, 0.6314, 0.6299], ["C", "2i", 0.3252, 0.3144, 0.4543], ["C", "2i", 0.3592, 0.4412, 0.3561], ["C", "2i", 0.3623, 0.7607, 0.5339], ["C", "2i", 0.4606, 0.2119, 0.5084], ["C", "2i", 0.4634, 0.5357, 0.6847], ["H", "2i", 0.0054, 0.0682, 0.3705], ["H", "2i", 0.0648, 0.7339, 0.8182], ["H", "2i", 0.1648, 0.155, 0.7766], ["H", "2i", 0.191, 0.606, 0.6593], ["H", "2i", 0.2528, 0.5175, 0.3128], ["H", "2i", 0.3435, 0.8494, 0.1099], ["H", "2i", 0.3797, 0.8764, 0.2882], ["H", "2i", 0.4311, 0.1096, 0.5793], ["N", "2i", 0.1238, 0.0194, 0.3042], ["N", "2i", 0.2171, 0.8608, 0.4879], ["Cl", "2i", 0.0993, 0.6128, 0.0853], ["Cl", "2i", 0.1059, 0.2799, 0.5065], ["Cl", "2i", 0.4095, 0.384, 0.8117], ["Cl", "2i", 0.4174, 0.8715, 0.8274]], "relaxed_in": "r²SCAN+rVV10", "starting_structure": "a measured one from the Crystallography Open Database"}, "ground_state": {"method": "r²SCAN+rVV10", "program": "dft", "energy_above_hull_meV_per_atom": 287, "magnetic_order": "none"}, "notes_on_the_results": {"notes": ["Every transition is moved up by 0.73 eV, which makes the least direct gap 3.89 eV, as in HSE06. The band gap in HSE06 is 3.83 eV, and without phonons nothing is absorbed between the two.", "The transition across r²SCAN+rVV10's least direct gap, at the zone-boundary point k = (0.5, 0.5, 0.5), is forbidden or nearly so: its Kane energy 2|p|²/m is under 0.01 eV. The first transition at that point whose mean Kane energy is 1 eV or more lies 0.28 eV higher.", "Some polarisation reaches 1 per μm at 3.91 eV, and at 4.43 eV all of them do, a spread of 0.52 eV. The first polarisation lies at 34° from c and the last at 18° from b, 86° apart.", "Up to 11 eV, the mean ε₂, smoothed by 0.1 eV, has peaks of 5.4 at 4.2 eV, 2.9 at 4.8 eV and 4.9 at 5.5 eV."]}, "run_times": {"this_property": ["HSE06 single point with band energies (54 atoms, 12 k-points, bands at 6 k-points): 18 s on 32 vCPUs (AMD EPYC).", "r²SCAN+rVV10 single point with independent-particle optics (54 atoms, 36 k-points, 248 bands, k·p interpolation between the k-points): 2.0 min on 16 vCPUs (Intel Xeon).", "r²SCAN+rVV10 single point with independent-particle optics (54 atoms, 36 k-points, 1 k-point for the optics, 81 empty bands): 64 s on 16 vCPUs (Intel Xeon).", "Together these used 59 vCPU-minutes."]}}